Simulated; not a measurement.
{"formula": "KNa2AlP2", "space_group": "Ibam", "property": "spin–orbit splittings at the band edges", "method": {"name": "r²SCAN with spin–orbit coupling", "program": "dft", "known_error": "In our tests on 11 semiconductors with no atom heavier than tellurium, r²SCAN's split-off energies were typically 5% under the measured ones (in Carrier and Wei, arXiv:cond-mat/0403409), while its gaps are usually too narrow, and its spin splittings have had only one test against measurement (Sakano et al., arXiv:1205.3005)."}, "notes": ["The bands, and so the gap, were made self-consistent with spin–orbit coupling, with no atom moved.", "The crystal has an inversion, which with time reversal keeps every level twofold, so no band's spins are split.", "Coordinates of k are in the reciprocal axes of the conventional cell.", "The remaining notes are on the crystal's structure and ground state.", "The gap in r²SCAN+rVV10 is typically 20 to 30% too narrow, by our tests."], "structure": {"cell": {"a": 7.714, "b": 12.462, "c": 6.183}, "sites": [["K", "4a", 0, 0, 0.25], ["Na", "8j", 0.1567, 0.3016, 0], ["Al", "4b", 0.5, 0, 0.25], ["P", "8j", 0.1742, 0.6026, 0]], "relaxed_in": "r²SCAN+rVV10", "starting_structure": "a calculated one from the Open Quantum Materials Database"}, "values": {"r²SCAN_gap_without_the_coupling_eV": 1.54, "r²SCAN_gap_with_the_coupling_eV": 1.54, "valence_top_at": "zone-boundary point k = (0, 1, 0)", "conduction_bottom_at": "Γ", "valence_spin_splitting_meV": 0, "valence_spin_splitting_coefficient_α_eV_Å": 0, "conduction_spin_splitting_meV": 0, "conduction_spin_splitting_coefficient_α_eV_Å": 0}, "ground_state": {"method": "r²SCAN+rVV10", "program": "dft", "energy_above_hull_meV_per_atom": 67, "magnetic_order": "none"}, "notes_on_the_results": {"notes": ["Without the coupling, neither edge is a threefold level that lies clear of the other bands, so no split-off energy is given."]}, "run_times": {"this_property": ["r²SCAN single point, 2 runs (12 atoms): 9 s (32 k-points) and 15 s (135 k-points) on 4 vCPUs (Intel Xeon).", "r²SCAN single point with band energies (12 atoms, 32 k-points, bands at 66 k-points): 17 s on 16 vCPUs (Intel Xeon).", "r²SCAN single point with band energies (12 atoms, 32 k-points, bands at 14 k-points): 12 s on 4 vCPUs (Intel Xeon).", "r²SCAN+SOC single point with band energies (12 atoms, 32 k-points, with a search for the band edges over many further k-points): 5 s on 16 vCPUs (AMD EPYC).", "Together these used 8.3 vCPU-minutes."]}}